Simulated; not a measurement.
{"formula": "Mn3AlC2", "space_group": "P6_3/mmc", "property": "magnetic ground state among collinear orders", "method": {"name": "r²SCAN", "program": "dft", "known_error": "On metals of V to Ni other than oxides and halides in our tests, it told rightly whether a magnet has a net moment or is an antiferromagnet in 82 of 96, made strong magnets' net moments 14% too large on average, and gave moments to 13 of 22 that have no magnetic order. Its competing phases and elements may have used any of our builds. Put on one zero, their energies agreed within 0.13 meV per atom in nine of ten, but about one magnetic run in fifty ended in another state."}, "notes": ["The moments are spins alone, and a site's is that within a sphere whose radius is about 0.4 of its atom's shortest bond.", "A label such as Mn1 counts that element's sites, in the structure's order.", "Plain r²SCAN's moments in the antiferromagnetic metals that we tested were about right where the measured ones are large, but 1 to 2 μB too high where those are about 2 μB or less. Plain r²SCAN also gives moments, small or large, to many metals that have no magnetic order."], "caution": "Some of these results are doubtful; see the notes after them.", "structure": {"cell": {"a": 2.909, "c": 17.196}, "sites": [["Mn", "2a", 0, 0, 0], ["Mn", "4f", "1/3", "2/3", 0.1267], ["Al", "2b", 0, 0, 0.25], ["C", "4f", "1/3", "2/3", 0.5719]], "relaxed_in": "r²SCAN", "starting_structure": "a calculated one from the Open Quantum Materials Database"}, "values": {"magnetic_order": "antiferromagnetic", "kind_of_order_is_decided_in_this_method": true, "net_moment_μB_per_formula_unit": 0.0, "site_moments_μB": {"Mn1": [2.45, -2.45], "Mn2": [1.97, -1.97], "C": [0.05, -0.05]}, "list_of_orders": [{"order": "spins opposed in none of the Mn1–Mn2 pairs at 2.80 Å and all of the Mn2–Mn2 pairs at 4.19 Å", "energy_meV_per_magnetic_atom": -20}, {"order": "spins opposed in half of the Mn1–Mn2 pairs at 2.80 Å and all of the Mn2–Mn2 pairs at 4.19 Å", "energy_meV_per_magnetic_atom": -16.4}, {"order": "the ground state's order (spins opposed in all of the Mn1–Mn2 pairs at 2.80 Å and all of the Mn2–Mn2 pairs at 4.19 Å)", "energy_meV_per_magnetic_atom": -10.5}, {"order": "parallel spins", "energy_meV_per_magnetic_atom": 0}]}, "ground_state": {"method": "r²SCAN", "program": "dft", "energy_above_hull_meV_per_atom": 50}, "notes_on_the_results": {"notes": ["By their coarse meshes of k-points, the list's energies can be several meV off.", "Spins are opposed in all of the Mn1–Mn2 pairs at 2.75 Å and in none of the Mn1–Mn1 pairs at 2.91 Å. The spins form alternating (001) layers, 2.2 to 4.2 Å apart.", "This is the lowest state found from 22 collinear starts. The list's distances and energies, per Mn, are from rougher runs with fewer k-points, on the structure relaxed from parallel spins. With the two compared states relaxed and with the full k-points, this state lies 29 meV per Mn below parallel spins. The order that is lowest in the list ends 11.6 meV per Mn above this one. The list leaves out further states, from +3.9 up.", "This order ends lower than in the list, after a relaxation that strains the crystal by up to 1.1% and shifts atoms by up to 0.05 Å."]}}